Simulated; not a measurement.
{"formula": "ZnSbN", "space_group": "Cm", "property": "Bader charges", "method": {"name": "r²SCAN+rVV10, with Bader's analysis of the density", "program": "our DFT code", "known_error": "In our tests on over 100 crystals, our DFT code's and VASP's mean charges of an element differed by 0.01 e in the median, and by about 0.3 e at most, in perchlorates, where our DFT code's match a calculation with all the electrons."}, "notes": ["A Bader charge is not an oxidation state: in a salt it's usually smaller, and in an alloy it also counts how the atoms share the space.", "Our own script averages the atoms' charges, and gives any maximum of the density on a bond between two like atoms of a non-metal or metalloid to those atoms.", "Electrons between the atoms, as in an electride, count as an atom's unless the density has a maximum there.", "The values leave out spin–orbit coupling."], "caution": "The crystal's structure or ground state is in some doubt; see the notes after the results.", "structure": {"cell": {"a": 7.867, "b": 3.276, "c": 11.112, "beta": 102.21}, "sites": [["Zn", "2a", 0, 0, 0], ["Zn", "2a", 0.3201, 0, 0.1228], ["Sb", "2a", 0.0753, 0, 0.2567], ["Sb", "2a", 0.2448, 0, 0.866], ["N", "2a", 0.3814, 0, 0.5637], ["N", "2a", 0.5163, 0, 0.5523]], "relaxed_in": "r²SCAN+rVV10", "starting_structure": "a calculated one from the Alexandria database"}, "values": {"mean_charges_e": {"Zn": 0.18, "Sb": -0.16, "N": -0.02}, "mean_basin_volumes_Å3": {"Zn": 15.7, "Sb": 36.0, "N": 18.3}}, "ground_state": {"method": "r²SCAN+rVV10", "program": "our DFT code", "energy_above_hull_meV_per_atom": 110, "magnetic_order": "none"}, "notes_on_the_results": {"notes": ["The remaining notes are on the crystal's structure and ground state.", "The crystal's relaxation moved far from the starting structure."]}, "run_times": {"this_property": ["Our DFT code, r²SCAN+rVV10 single point with Bader charges (6 atoms, 768 k-points): 23 s on 16 vCPUs (AMD EPYC)."]}}